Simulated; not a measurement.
{"formula": "Ba2MoO5", "space_group": "P1", "property": "second-order optical susceptibility", "method": {"name": "r²SCAN perturbation theory to third order, for the electrons at low frequency with the ions held", "program": "The DFT code, with our own scripts for the figures over directions", "known_error": "In our tests on 17 crystals with gaps over 1.5 eV in r²SCAN, a main entry was typically 15% from the one measured with infrared light and at worst 3 times it, in NaNO₂, and small entries were far rougher."}, "notes": ["The response has local fields but no excitons, and keeps r²SCAN's own gap, which is about 2.6 eV on its k-mesh, though a mesh can miss the band edges.", "d is half of χ⁽²⁾, in Voigt's notation with x, y and z along a, b and c. Symmetry, and Kleinman's at low frequency, gives the entries that aren't listed, and all change sign in the inverted crystal.", "A powder's d is Kurtz and Perry's root mean square over orientations, which ignores phase matching. The largest d is a size, without its sign.", "Miller's ratio is the powder's d over the cube of the mean linear susceptibility.", "The remaining notes are on the crystal's structure and ground state.", "The gap in r²SCAN is typically 20 to 30% too narrow, by our tests."], "caution": "The crystal's structure or ground state is in some doubt; see the notes after the results.", "structure": {"cell": {"a": 4.436, "b": 11.704, "c": 11.982, "alpha": 90, "beta": 90.26, "gamma": 90.21}, "sites": [["Ba", "1a", 0, 0, 0], ["Ba", "1a", 0.0018, 0.0304, 0.3561], ["Ba", "1a", 0.0064, 0.53, 0.2794], ["Ba", "1a", 0.0198, 0.5007, 0.6353], ["Ba", "1a", 0.5083, 0.2306, 0.1346], ["Ba", "1a", 0.5209, 0.7013, 0.8562], ["Ba", "1a", 0.5223, 0.2012, 0.779], ["Ba", "1a", 0.5331, 0.7308, 0.5002], ["Mo", "1a", 0.1089, 0.929, 0.695], ["Mo", "1a", 0.4198, 0.8022, 0.1953], ["Mo", "1a", 0.4245, 0.3026, 0.4403], ["Mo", "1a", 0.9354, 0.4287, 0.9403], ["O", "1a", 0.0115, 0.8873, 0.5569], ["O", "1a", 0.0146, 0.8332, 0.8061], ["O", "1a", 0.0149, 0.1179, 0.1749], ["O", "1a", 0.021, 0.5733, 0.9057], ["O", "1a", 0.0226, 0.0733, 0.7291], ["O", "1a", 0.0281, 0.618, 0.4603], ["O", "1a", 0.0247, 0.8067, 0.1957], ["O", "1a", 0.0287, 0.3331, 0.8292], ["O", "1a", 0.0295, 0.3083, 0.4399], ["O", "1a", 0.0326, 0.3876, 0.0785], ["O", "1a", 0.504, 0.9239, 0.696], ["O", "1a", 0.5073, 0.1579, 0.4064], ["O", "1a", 0.5111, 0.1128, 0.9597], ["O", "1a", 0.508, 0.658, 0.2298], ["O", "1a", 0.5139, 0.8979, 0.3067], ["O", "1a", 0.5174, 0.3976, 0.3284], ["O", "1a", 0.5162, 0.8441, 0.0575], ["O", "1a", 0.5225, 0.6134, 0.6753], ["O", "1a", 0.5251, 0.3447, 0.578], ["O", "1a", 0.5402, 0.4228, 0.9394]], "relaxed_in": "r²SCAN", "starting_structure": "a calculated one from the Alexandria database"}, "values": {"powder_d_pm_per_V": 0.63, "largest_d_with_pump_and_harmonic_polarised_alike_pm_per_V": 1.0, "light_polarised_for_that_d": "at θ = 32° from z and φ = 22° from x", "d_pm_per_V": {"d13": 0.88, "d11": -0.85, "d14": 0.2, "d33": 0.07, "d22": 0.06, "d23": 0.04, "d12": -0.04, "d32": 0.02, "d31": 0.01, "d16": 0.01}, "refractive_indices_for_light_polarised": {"at θ = 90° from z and φ = −99° from x": 1.795, "at θ = 89° from z and φ = 171° from x": 1.818, "at θ = 1° from z and φ = −4° from x": 1.857}, "miller_ratio_pm_per_V": 0.05}, "ground_state": {"method": "r²SCAN", "program": "dft", "energy_above_hull_meV_per_atom": 77, "magnetic_order": "none"}, "notes_on_the_results": {"notes": ["The remaining notes are on the crystal's structure and ground state.", "The crystal lies 77 meV per atom above another structure of this formula, one built by analogy with a form of Ba₂IrO₅, in space group Pna2_1."]}, "run_times": {"this_property": ["r²SCAN DFPT Raman tensors and χ⁽²⁾ with their ground state (32 atoms, 20 k-points, further k-points of its own for the field's response): 5.5 min on 16 vCPUs (Intel Xeon)."]}}